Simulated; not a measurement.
{"property": "binding of a point defect to a dislocation", "host": "AlP", "host_structure": "zinc-blende", "dislocation": "30° Shockley partial", "burgers_vector": "1/6⟨112⟩, 2.24 Å long", "line": "⟨110⟩", "glide_plane": "{111}", "core": "Al core", "form": "glide set, with its core atoms paired along the line", "defect": "Ge in place of P", "series": ["Substitutes for P, and its vacancy, at the 30° Shockley partial (Al core) in AlP, by defect", "Ge in place of P at the dislocations of AlP, by dislocation"], "definition": "The defect's energy in the perfect crystal less that at its best place found at the core, each over the same cell without it, so that a positive value means attraction. The defect is defined by the atoms added and removed, and may take any shape. The main value has the Fermi level 55% of the way up each method's own gap, which is about as near to the middle as the clean cores stay neutral in HSE06, and on each side the charge that HSE06 makes stable there, among those found. The cores' own bands keep their filling.", "cell": "A periodic cell of 576 atoms, 15.5 Å long along the line, has two straight dislocations of opposite sign, joined by a ribbon of intrinsic stacking fault. Each lies 19 Å from the nearest other, and the cell was strained to cancel its mean stress, except along the line. The two cores are chemically unlike, and can carry opposite charges, which shifts each one's electrostatic potential. One dislocation takes the defect.", "method": "Plane-wave PAW DFT in our DFT code, at 0 K, with no vibrations or spin–orbit coupling. Every run has a cutoff of 330 eV (the middle of its fade, and below the program's default for many elements) and Gaussian smearing of 0.01 eV. r²SCAN relaxed the structures, at its own lattice. The values in HSE06 and a dielectric-dependent r²SCAN hybrid (13.6% exact exchange, which is 1/ε∞ in r²SCAN) are single points on those. Each supercell's energy follows our DFT code's search for lower electronic states, magnetic ones included. The reference is a perfect supercell of 576 atoms with the same length along the line. Forces are under 0.02 eV/Å, at the k-point (¼, ¼, ¼). Charged cells have Kumagai and Oba's correction, with r²SCAN's static permittivity (a mean of 9.5), and the two cells are aligned by the potential at the atoms farthest from the cores. A charge counts only where our own test finds its carriers bound to the defect, and not spread through the cell or along a core. A carrier that only a hybrid's own relaxation would trap is missed.", "search": "At the core the learned potential PET-MAD made 68 relaxations, from unlike sites and from random leaps. At each charge of the main search another learned potential relaxed 48 starts. DFT relaxed 29 structures: the lowest of those and some sites picked for their strain or bonding, and at other charges its own lowest and some with a bond opened. The perfect crystal was searched likewise, with 6 in DFT.", "known_errors": "This kind of calculation missed its small check against measurements. In Si, r²SCAN binds neutral O 44% and neutral B 90% more strongly than measured, and neutral Au 53% more weakly, though measurements average over sites. A weaker check of sites, mostly against images of nitride alloys, passed with 9 of 10: in eight cases in GaN, AlN and diamond (four from one experiment) r²SCAN puts the solute on the observed side of the core, as its size alone would, and in GaN it picks the dislocation that gathers more Al, but not the one that gathers more Mg. Binding energies in other hosts, and the charge levels, are unchecked. In 15 repeats, a cell with 1.8 times the atoms changed r²SCAN's binding by 0.025 eV (3%) on average, and by up to 0.08 eV (20%) for a charged dopant in GaAs. In 5, a longer line changed it by 0.016 eV (1%) on average. In 29 random cases, two searches from different seeds, one twice as wide and neither with exchanges of atoms, gave main values within 0.05 eV in 25. For a vacancy and an interstitial in SiC they differed by 0.6 and 0.7 eV (19 and 66%). In 6 cases the energy at some charge differed by over 0.1 eV, so the other charges and the levels are less sure. On 67 bindings in 14 semiconductors, r²SCAN in VASP differed by 0.024 eV (2%) on average, and at most by 0.18 eV (43%), for Cu in InP. That leaves out five in which VASP ended in another spin state, and those in which it gave no value. In 58 tests of r²SCAN, PBEsol and RPBE on small cells, these settings gave forces within 0.5% of those at 600 eV with the default cores.", "doubts": ["A charged defect's binding here includes the electrostatic potential of a charged line, which depends on the distance to the other core, and in a real crystal on its screening.", "Some of these results are doubtful; see the notes after them."], "charge": {"at_the_core": 1, "in_the_perfect_crystal": -1}, "binding_energy_eV": {"r²SCAN": 0.91, "HSE06": 1.03, "dielectric-dependent r²SCAN hybrid": 0.96}, "agreement": "All find attraction. They span 0.12 eV, or 12% of their mean size.", "by_charge": {"+3": {"r²SCAN at the core": "4 Al at 2.35–2.64 Å, 0.0 μB, but not stable while the clean core is neutral, so the core itself may hold these carriers", "r²SCAN in the perfect crystal": "leaves holes in a band"}, "+2": {"r²SCAN at the core": "4 Al at 2.35–2.65 Å, 1.0 μB, but not stable while the clean core is neutral, so the core itself may hold these carriers", "r²SCAN in the perfect crystal": "not calculated"}, "+1": {"r²SCAN at the core": "4 Al at 2.35–2.65 Å, 0.0 μB", "r²SCAN in the perfect crystal": "4 Al at 2.43–2.56 Å, 2.0 μB", "binding_eV": {"r²SCAN": 2.37, "HSE06": 2.48}}, "0": {"r²SCAN at the core": "4 Al at 2.39–2.46 Å, 1.0 μB", "r²SCAN in the perfect crystal": "4 Al at 2.42–2.54 Å, 1.0 μB", "binding_eV": {"r²SCAN": 1.01, "HSE06": 1.0}}, "−1": {"r²SCAN at the core": "4 Al at 2.39–2.46 Å, 0.0 μB", "r²SCAN in the perfect crystal": "4 Al at 2.39 Å, 0.0 μB", "binding_eV": {"r²SCAN": 0.2, "HSE06": 0.21}}}, "charge_levels": {"about": "Transitions between the charges that count, in eV above the perfect crystal's valence edge, so with no shallow, hydrogen-like ones. HSE06 has only the charges that r²SCAN makes stable, or nearly so, in or near its gap, at the core or in the crystal. The core's are given only within the window in which the clean core stays neutral, as judged by the clean array's bands and by opening a bond to trap two carriers. Here it's narrowed by a deeper trap, which separate runs found by relaxing a guest's charged form without the guest.", "r²SCAN": {"crystal's_gap": 1.92, "in_the_perfect_crystal": {"+1/0": 0.1, "0/−1": 0.55}, "window": [1.04, 1.85], "at_the_core": {"+1/−1": 1.41}, "binding_eV_with_the_Fermi_level_at_the_window's_ends": [0.94, 0.2]}, "HSE06": {"crystal's_gap": 2.28, "in_the_perfect_crystal": {"+1/0": 0.29, "0/−1": 0.77}, "window": [1.26, 2.28], "at_the_core": {"+1/−1": 1.67}, "binding_eV_with_the_Fermi_level_at_the_window's_ends": [1.02, 0.21]}}, "by_place": {"about": "r²SCAN's binding at each unlike place that it relaxed, with the charge −1 there and in the perfect crystal. It leaves out 1 where the defect didn't hold that charge or the other dislocation changed, which may be lower.", "columns": ["x from the core's middle (Å)", "y", "the clean site's volume (% over the crystal's)", "nearest atoms", "binding (eV)"], "rows": [[-0.4, -3.5, 4.2, "4 Al at 2.39–2.46 Å", 0.2], [-0.4, -3.5, 4.9, "4 Al at 2.39–2.45 Å", 0.15], [8.5, -10.0, 0.0, "4 Al at 2.39 Å", 0.01, "between the dislocations"], [2.0, -0.4, 8.0, "4 Al at 2.39–2.44 Å", -0.05], [-1.7, -0.4, 7.1, "4 Al at 2.38–2.44 Å", -0.13], [2.2, -0.5, -0.1, "4 Al at 2.39–2.41 Å", -0.21], [-1.0, 6.0, -2.1, "4 Al at 2.36–2.38 Å", -0.29], [-2.0, -0.5, -1.2, "4 Al at 2.38–2.40 Å", -0.3]]}, "structures_in_r²SCAN": {"about": "Of the main states. Atoms are given in Å from the guest, with z along the line, and at the core y normal to {111}. The crystal's nearest neighbours are 2.37 Å apart. A Löwdin charge depends on its basis, and suits only a comparison of the two places.", "clean_core": {"period_ang": 7.75, "in_7.75_ang_of_line": {"rings_of_3_4_5_or_7_atoms": {"5": 3}, "atoms_without_their_four_usual_neighbours": {"Al bonded to 1 Al and 3 P": 2}}, "shortest_and_longest_bonds_ang": {"Al–P": [2.32, 2.46], "Al–Al": [2.59, 2.59]}, "least_and_greatest_bond_angle_deg": [87, 127]}, "at_the_core": {"ang_from_the_core's_middle": 2.0, "side": "level with its middle", "clean_site's_Voronoi_volume_percent_over_the_crystal's": -0.1, "clean_site's_neighbours": {"Al": 4}, "electron's_potential_energy_at_the_clean_site_over_the_far_atoms'_eV": 0.3, "nearest_atoms": "4 Al at 2.35–2.65 Å", "ang_off_its_site": 0.49, "host_atoms_that_moved_over_0.3_bonds": 1, "Lowdin_charge_e": -0.47, "moment_added_to_the_cell_muB": 0.0, "charge_correction_eV": 0.08, "atoms": ["Ge 0.00 0.00 0.00", "Al -1.91 1.10 0.81", "Al 1.46 0.85 -1.75", "Al -0.14 -2.44 -0.11", "Al 1.15 0.88 2.21", "Al -1.57 0.93 -2.49", "P 0.22 -0.02 -3.64", "P 1.53 3.20 -1.37", "P 1.02 -3.15 1.88", "P -1.82 3.39 0.86", "P 1.06 -3.23 -2.00", "P 3.60 -0.04 -1.72", "P -2.41 -3.17 -0.41", "P 3.39 0.01 2.16", "P -3.88 -0.01 1.23", "Al 0.44 4.03 0.60", "P 0.04 0.05 4.16"]}, "in_the_perfect_crystal": {"nearest_atoms": "4 Al at 2.39 Å", "ang_off_its_site": 0.0, "host_atoms_that_moved_over_0.3_bonds": 0, "Lowdin_charge_e": -0.54, "moment_added_to_the_cell_muB": 0.0, "charge_correction_eV": 0.08, "atoms": ["Ge 0.00 0.00 0.00", "Al -1.13 0.80 1.95", "Al -1.13 0.80 -1.95", "Al 0.00 -2.39 0.00", "Al 2.25 0.80 0.00", "P -0.01 0.01 3.90", "P -0.01 0.01 -3.90", "P -2.25 -3.19 0.00", "P 2.26 3.18 0.00", "P 1.12 -3.19 1.95", "P 1.12 -3.19 -1.95", "P 3.39 0.01 1.95", "P 3.39 0.01 -1.95", "P -1.13 3.18 1.96", "P -1.13 3.18 -1.96", "P -3.38 0.01 1.96", "P -3.38 0.01 -1.96"]}}, "notes_on_the_results": {"doubts": ["In HSE06 the clean cell would itself take up charge at that Fermi level, so the neutral line isn't the true reference there."]}, "run_times": ["r²SCAN relaxation of the host alone in the dipole's cell, with a search for lower electronic states, in our DFT code (576 atoms): 26 s on one H100.", "a search of a defect's sites and shapes, with the learned potential PET-MAD, 2 runs (576 atoms): 240 to 324 s each on 16 vCPUs (AMD EPYC 9755).", "r²SCAN relaxation of the defect in the dipole's cell, with a search for lower electronic states, in our DFT code, 29 runs (576 atoms): 26 to 61 s each on one H100.", "relaxations with a learned potential, and not DFT, 9 runs (576 atoms): 3 to 12 s each on one shared H100.", "r²SCAN relaxation of the host after the guest has left, in the dipole's cell, with a search for lower electronic states, in our DFT code, 2 runs (576 atoms): 32 to 38 s each on one H100.", "HSE06 single point of the defect in the dipole's cell, with a search for lower electronic states, in our DFT code, 5 runs (576 atoms): 46 to 50 s each on one H100.", "HSE06 single point of the host alone in the dipole's cell, with a search for lower electronic states, in our DFT code (576 atoms): 45 s on one H100.", "r²SCAN relaxation of carriers that the clean core traps, in the dipole's cell, with a search for lower electronic states, in our DFT code, 2 runs (576 atoms): 24 to 43 s each on one H100.", "HSE06 single point of carriers that the clean core traps, in the dipole's cell, with a search for lower electronic states, in our DFT code (576 atoms): 45 s on one H100.", "dielectric-dependent r²SCAN hybrid single point of the defect in the dipole's cell, with a search for lower electronic states, in our DFT code (576 atoms): 67 s on one H100.", "dielectric-dependent r²SCAN hybrid single point of the host alone in the dipole's cell, with a search for lower electronic states, in our DFT code (576 atoms): 65 s on one H100.", "r²SCAN relaxation of the host alone in the perfect supercell, with a search for lower electronic states, in our DFT code (576 atoms): 24 s on one H100.", "r²SCAN relaxation of the defect in the perfect supercell, with a search for lower electronic states, in our DFT code, 6 runs (576 atoms): 26 to 259 s each on one H100.", "HSE06 single point of the defect in the perfect supercell, with a search for lower electronic states, in our DFT code, 3 runs (576 atoms): 47 to 54 s each on one H100.", "HSE06 single point of the host alone in the perfect supercell, with a search for lower electronic states, in our DFT code (576 atoms): 44 s on one H100.", "dielectric-dependent r²SCAN hybrid single point of the defect in the perfect supercell, with a search for lower electronic states, in our DFT code (576 atoms): 67 s on one H100.", "dielectric-dependent r²SCAN hybrid single point of the host alone in the perfect supercell, with a search for lower electronic states, in our DFT code (576 atoms): 68 s on one H100."]}